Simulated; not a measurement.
{"step": "N–H → bare N + H on a nearby anion", "site": "a dangling bond on N, backed by three Ga", "place": "0.9 Å into the Al₀.₂₅Ga₀.₇₅N from interface 2, the N face, (000-1), of Al₀.₂₅Ga₀.₇₅N under Si₃N₄", "stack": "Si₃N₄ on the polar faces of Al₀.₂₅Ga₀.₇₅N", "series": ["the step X–H → bare X + H on a nearby anion (X is the site's own atom), at the dangling bonds in a stack of Si₃N₄ on the polar faces of Al₀.₂₅Ga₀.₇₅N", "X–H → bare X + H on a nearby anion (X is the site's own atom), at the dangling bond that H174 leaves in a stack of Si₃N₄ on the polar faces of Al₀.₂₅Ga₀.₇₅N, and in stacks of the same bonding, by the channel's share of Al"], "model": "The clean cell has 292 atoms and is 11.5 × 11.5 Å in the plane. It repeats 12 Å of Al₀.₂₅Ga₀.₇₅N and 11 Å of amorphous Si₃N₄, with no vacuum. In the plane the Al₀.₂₅Ga₀.₇₅N has r²SCAN's lattice constant of GaN (a = 3.184 Å). About a quarter of each plane's cations are Al, at random, but its band edges are an ordered alloy's. The film is one small network of about 3.0 g/cm³, which stands in for the glass. 10% of its atoms are H, which its band edges and permittivity leave out. Interface 1 has ten Ga–N and three Al–N bonds to the film. Interface 2 has seven N–Si bonds to the film, with three threefold N atoms left unbonded to it. Both faces' bonding was chosen by counting electrons, to fill every bond and to offset the crystal's polarisation. In r²SCAN the highest filled level, which lies mostly on N in the film, is 0.5 eV over the channel's valence edge. The cell has one twofold N atom, five fourfold N atoms and one fivefold Si atom. The cell has the bonds of a model of Si₃N₄ on the polar faces of GaN. That is one of 48 networks that were annealed by switching bonds under a model of springs, with 21 H atoms on chosen sorts of site. The learned potential PET-MAD relaxed the lowest, and r²SCAN chose among eight for a low energy, a clean gap, a small field in the channel and a usual density. The cell was aged until 47 anneals and pushes with PET-MAD proposed nothing that r²SCAN put 0.01 eV lower. r²SCAN then relaxed its atoms and its period. A real interface has many local structures, and this is only one.", "method": "Plane-wave PAW DFT in our DFT code, with waves that fade out about a cutoff of 510 eV and end at 561, the one k-point (¼, ¼, ¼) and 0.01 eV of Gaussian smearing. A model of springs sketched routes for this step, with its possible partners and the sides from which they meet. A learned potential followed those, and proposed 2 routes. The meta-GGA r²SCAN took a single point at each one's top, and relaxed the ends of the lowest 1, with all atoms free in a fixed lattice. It ran a climbing-image nudged elastic band of five inner images on 1 of them. The screened hybrid HSE06 then relaxed that route's ends and band again. The values in the double range-separated hybrid HISS are single points on HSE06's structures. The values in the GGA RPBE are single points on r²SCAN's structures. The periodic images of each stage's fitted dipole are removed by this study's own model of layered dielectrics. Every functional's start, top and end were solved with a search for lower electronic states. This is one step at one site of one model, and another mechanism can be lower. The energies have no vibrations, tunnelling or temperature.", "known_errors": "Against 10 measured activation energies of H₂'s reaction with dangling bonds and of the H's loss, with zero-point terms, HSE06 was 0.35 eV off on average (16% of their size). That missed our marks, but beat predicting no change between like cases. The others' mean misses were: HISS 0.36 eV (17%), r²SCAN 0.39 eV (18%). At the Si and Ge of a channel, its barriers counted from H₂ in the gas were on average 0.33 eV too low (21%), and its energies to free an H atom 0.48 eV too high (18%). Some of the measured barriers count from H₂ dissolved in the oxide, which could move that first error by 0.1 eV (6%) either way. Those are all in Si, SiGe, SiC or SiO₂, and no other material's, passivant's or step's energy was checked. In 162 cases drawn at random, a wider search from another seed found a top over 0.1 eV lower in r²SCAN for 11, by up to 1.05 eV (65% of its barrier). In 124 cases, VASP's r²SCAN barrier on the same structures differed by 0.01 eV on average (0.9%).", "conventions": "The reaction energy is the end's less the start's. Each is this route's own local minimum, with the reactants or the products side by side, and their lowest form can lie well under it. Atoms keep their numbers in the clean stack, but for added ones and the site's own H, which follow those, and z runs across the layers. Each near atom is given in one periodic image, so a bond may cross the cell's edge. An IAO charge is an atom's charge in our DFT code's intrinsic atomic orbitals.", "bonds_in_HSE06": {"broken": ["N13–H293"], "formed": ["N173–H293"]}, "barrier_eV": {"HSE06": 0.46, "HISS": 0.58, "r²SCAN": 0.42, "RPBE": 0.32}, "reverse_barrier_eV": {"HSE06": 0.34, "HISS": 0.46, "r²SCAN": 0.31, "RPBE": 0.22}, "reaction_energy_eV": {"HSE06": 0.12, "HISS": 0.13, "r²SCAN": 0.11, "RPBE": 0.1}, "agreement_of_the_functionals": {"spread_of_the_barrier": "0.26 eV, or 57% of HSE06's barrier", "all_give_the_reaction_energy_one_sign": true}, "paths": {"HSE06": {"distance_along_it_angstrom": [0.0, 0.29, 0.63, 0.95, 1.2, 1.5, 1.74], "uncorrected_energy_eV": [0.0, 0.02, 0.18, 0.46, 0.26, 0.14, 0.13], "lengths_angstrom": {"N13–H293": [1.02, 1.03, 1.08, 1.33, 1.64, 1.86, 1.93], "N173–H293": [2.09, 1.97, 1.68, 1.31, 1.09, 1.04, 1.03]}}, "r²SCAN": {"distance_along_it_angstrom": [0.0, 0.31, 0.64, 0.94, 1.22, 1.45, 1.73], "uncorrected_energy_eV": [0.0, 0.02, 0.18, 0.42, 0.23, 0.14, 0.12], "lengths_angstrom": {"N13–H293": [1.02, 1.03, 1.09, 1.33, 1.66, 1.83, 1.93], "N173–H293": [2.1, 1.95, 1.67, 1.32, 1.08, 1.04, 1.03]}}}, "hydrogen's_vibrations_in_r²SCAN": {"moving_atoms_with_all_others_held": ["H293"], "harmonic_modes_per_cm": {"start": [873, 1034, 3222], "top": ["1253i", 1244, 1517], "end": [680, 1207, 3066]}, "zero_point_energy_to_add_eV": {"barrier": {"H": -0.147, "D": -0.104}, "reverse_barrier": {"H": -0.136, "D": -0.096}, "reaction_energy": {"H": -0.011, "D": -0.008}}}, "rates": {"about": "Estimates as (kT/h) exp(−barrier/kT), with any zero-point term above, and with no entropy or tunnelling. They are for atoms that already lie as at that end, so the supply of a reactant isn't in them. A barrier under 0.15 eV has none, nor has a path with no top between its ends, or an end that is held or that lies over a dip. The isotope ratio is from the harmonic partition functions of the modes above. An error of 0.1 eV is a factor of 18 at 125 °C, and of 6 at 400 °C.", "forward at 125 °C": {"log10_per_second": {"HSE06": 9.0, "HISS": 7.4, "r²SCAN": 9.5, "RPBE": 10.7}, "spread_in_decades": 3.3, "rate_over_that_with_D_for_every_moving_H": 3.8}, "forward at 400 °C": {"log10_per_second": {"HSE06": 10.8, "HISS": 9.9, "r²SCAN": 11.1, "RPBE": 11.9}, "spread_in_decades": 2.0, "rate_over_that_with_D_for_every_moving_H": 2.3}, "reverse at 125 °C": {"log10_per_second": {"HSE06": 10.3, "HISS": 8.8, "r²SCAN": 10.7}, "spread_in_decades": 1.9, "rate_over_that_with_D_for_every_moving_H": 3.5}, "reverse at 400 °C": {"log10_per_second": {"HSE06": 11.6, "HISS": 10.7, "r²SCAN": 11.8}, "spread_in_decades": 1.1, "rate_over_that_with_D_for_every_moving_H": 2.2}}, "electrons_in_HSE06": {"gap of Al₀.₂₅Ga₀.₇₅N, eV": 3.72, "start": {"iao_charges": {"H293": 0.3, "N13": -0.83, "N173": -1.19}, "localised orbitals over the valence edge of Al₀.₂₅Ga₀.₇₅N": [{"eV": 0.06, "spin": "both", "filling": 1.0, "largest_shares": {"N173": 0.22, "N263": 0.1, "N268": 0.04}}]}, "top": {"iao_charges": {"H293": 0.29, "N13": -0.88, "N173": -1.1}}, "end": {"iao_charges": {"H293": 0.3, "N13": -0.94, "N173": -1.02}, "localised orbitals over the valence edge of Al₀.₂₅Ga₀.₇₅N": [{"eV": 0.44, "spin": "both", "filling": 1.0, "largest_shares": {"N13": 0.36, "N246": 0.06, "N279": 0.06}}]}}, "ends_in_HSE06": {"start": [{"atom": "H293", "bonds_angstrom": {"N13": 1.024}}, {"atom": "N13", "bonds_angstrom": {"H293": 1.024, "Ga27": 1.926, "Ga26": 1.932, "Ga29": 1.943}, "bond_angles_degrees": [100.4, 102.7, 110.7, 113.7, 113.9, 114.4]}, {"atom": "N173", "bonds_angstrom": {"Si230": 1.686, "Si204": 1.693}, "bond_angles_degrees": [133.2]}], "end": [{"atom": "H293", "bonds_angstrom": {"N173": 1.031}}, {"atom": "N13", "bonds_angstrom": {"Ga27": 1.867, "Ga26": 1.873, "Ga29": 1.877}, "bond_angles_degrees": [108.9, 112.8, 114.9]}, {"atom": "N173", "bonds_angstrom": {"H293": 1.031, "Si230": 1.764, "Si204": 1.772}, "bond_angles_degrees": [103.6, 116.9, 134.9]}]}, "near_atoms_in_HSE06_angstrom": {"start": {"H293": [-0.03, -0.57, 0.29], "N173": [0.21, 0.84, -1.23], "N13": [0.02, -0.74, 1.3], "Si230": [0.7, -0.53, -2.09], "Ga27": [-1.3, 0.52, 1.92], "Ga29": [1.85, -0.25, 1.71], "H161": [-0.99, 2.21, 0.4], "Si204": [-0.73, 2.19, -1.64], "N246": [1.56, -1.87, -1.19], "H162": [2.23, 1.55, 0.18], "N14": [-0.81, 2.31, 1.38], "Ga26": [-0.45, -2.54, 1.82], "H163": [-3.01, -0.02, 0.27], "N15": [2.28, 1.57, 1.21], "H168": [-2.53, -1.76, -1.01], "N263": [-2.46, 2.25, -1.15], "N252": [-0.49, -1.04, -3.31], "N260": [1.91, -0.12, -3.24], "N237": [-1.35, 1.85, -3.24], "N10": [0.89, -3.7, 1.06], "N183": [-0.05, 3.84, -1.39], "N44": [1.82, -0.27, 3.67], "Ga58": [0.04, -0.77, 4.36], "N41": [-0.46, -2.56, 3.74]}, "top, those over 0.1 Å from the start": {"H293": [0.0, 0.0, 0.0], "N173": [0.1, 0.67, -1.12], "N13": [0.01, -0.64, 1.17], "H161": [-1.06, 2.3, 0.42], "Ga26": [-0.44, -2.42, 1.74], "N183": [-0.03, 3.76, -1.34]}, "end, those over 0.1 Å from the start": {"H293": [0.09, 0.47, -0.25], "H161": [-1.1, 2.25, 0.4]}}, "run_times": ["r²SCAN relaxation in our DFT code (292 atoms): 58 s on 16 vCPUs (AMD EPYC).", "r²SCAN single point with a search for lower states in our DFT code, 4 runs (292 atoms): 137 to 320 s each on 16 vCPUs (AMD EPYC, AMD EPYC 9755, AMD EPYC 9R45, Intel Xeon).", "sketches of the reaction's routes from a model of springs: 6 s on 2 vCPUs (AMD EPYC).", "searches for saddles and their ends with a learned potential, and not DFT (292 atoms): 20 s on one shared H100.", "r²SCAN single point in our DFT code, 2 runs (292 atoms): 66 to 83 s each on 16 vCPUs (AMD EPYC, Intel Xeon).", "r²SCAN relaxation of a reaction's end in our DFT code, 2 runs (292 atoms): 135 to 223 s each on 16 vCPUs (Intel Xeon).", "r²SCAN elastic band in our DFT code (292 atoms): 960 s on 16 vCPUs (Intel Xeon).", "HSE06 relaxation in our DFT code (292 atoms): 342 s on 16 vCPUs (AMD EPYC).", "HSE06 single point with a search for lower states in our DFT code (292 atoms): 37 s on one H200.", "HSE06 relaxation of a reaction's end in our DFT code, 2 runs (292 atoms): 595 to 723 s each on 16 vCPUs (Intel Xeon).", "HSE06 elastic band in our DFT code (292 atoms): 2,686 s on 32 vCPUs (AMD EPYC 9755).", "HSE06 single point with a search for lower states in our DFT code, 3 runs (292 atoms): 626 to 1,042 s each on 32 vCPUs (AMD EPYC).", "HISS single point with a search for lower states in our DFT code, 3 runs (292 atoms): 815 to 1,157 s each on 32 vCPUs (AMD EPYC, Intel Xeon).", "HISS single point with a search for lower states in our DFT code (292 atoms): 59 s on one H200.", "RPBE single point with a search for lower states in our DFT code, 4 runs (292 atoms): 105 to 316 s each on 16 vCPUs (AMD EPYC, Intel Xeon).", "r²SCAN displacements of hydrogen in our DFT code, 3 runs (292 atoms): 188 to 440 s each on 16 vCPUs (AMD EPYC 9755, AMD EPYC 9R45, Intel Xeon 6975P-C)."]}